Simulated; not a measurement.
{"formula": "Ag2PdF7", "space_group": "C2/c", "property": "electric field gradients and quadrupole couplings", "method": {"name": "r²SCAN", "program": "dft", "known_error": "In our tests on 74 crystals, none a known magnet or with a U, 83 quadrupole couplings lay typically 10% from the measured ones, but small ones can be far off, and in four salts with nearly degenerate d orbitals Fe's Mössbauer splittings were mostly 1.6 to 3 times too large."}, "notes": ["The gradients are for atoms at rest. Vzz is the tensor's principal value of largest size. A site's number counts its element's sites in the structure's order.", "The gradients are those of the magnetic state, whose order, uneven filling of the orbitals or slight distortion can give a site a gradient or an asymmetry that the structure's symmetry forbids. Where it makes a site's atoms differ, the largest is given.", "The remaining notes are on the crystal's structure and ground state.", "r²SCAN can choose the wrong magnetic order, or give one to a crystal that really has none."], "caution": "Some of these results are doubtful; see the notes after them.", "values": {"sites": {"Ag": {"Vzz_1e21_V_per_m2": 3.59, "asymmetry": 0.59, "Vzz_axis": "at 47° to its shortest bond (to F)"}, "Pd": {"Vzz_1e21_V_per_m2": null}, "F1": {"Vzz_1e21_V_per_m2": 22.7, "asymmetry": 0.04}, "F2": {"Vzz_1e21_V_per_m2": 21.9, "asymmetry": 0.21}, "F3": {"Vzz_1e21_V_per_m2": 20.6, "asymmetry": 0.13}, "F4": {"Vzz_1e21_V_per_m2": 19.8, "asymmetry": 0.44}}}, "structure": {"cell": {"a": 10.653, "b": 7.364, "c": 9.166, "beta": 121.81}, "sites": [["Ag", "8f", 0.1642, 0.1305, 0.2032], ["Pd", "4e", 0, 0.6798, 0.25], ["F", "4e", 0, 0.1836, 0.25], ["F", "8f", 0.0294, 0.3152, 0.9753], ["F", "8f", 0.1562, 0.1454, 0.8159], ["F", "8f", 0.1572, 0.4945, 0.8162]], "relaxed_in": "r²SCAN", "starting_structure": "a calculated one from the Alexandria database"}, "ground_state": {"method": "r²SCAN", "program": "dft", "energy_above_hull_meV_per_atom": 63, "magnetic_order": "ferromagnetic", "kind_of_order_is_decided_in_this_method": false}, "notes_on_the_results": {"notes": ["In 10²¹ V/m², Vzz comes out as −3.72 (asymmetry 0.95) at Pd. That isn't given as a value, since it's what is left of large parts that cancel, on which our codes have disagreed.", "By Löwdin's projections, Ag's d orbitals hold 9.59 electrons, and dxy + dx²−y² − (dxz + dyz)/2 − dz² is +0.02, with z along the axis of Vzz. These counts move charge from anions to cations, so they compare only between sites with like neighbours, and to about 0.03 electron. A positive imbalance makes Vzz more positive, but uneven p orbitals, which aren't counted, often outweigh it.", "Where the asymmetry is near 1, Vzz's sign and axis say little.", "The remaining notes are on the crystal's structure and ground state.", "The magnetic order is undecided, since the lowest states are too close to rank with confidence.", "Where a spin is spread over several atoms, as here, the gap in r²SCAN was typically about half of HSE06's in our tests."]}, "run_times": {"this_property": ["r²SCAN single point with electric field gradients (20 atoms, 128 k-points, spin-polarised): 34 s on 16 vCPUs (AMD EPYC).", "r²SCAN single point (20 atoms, 128 k-points, spin-polarised): 42 s on 16 vCPUs (AMD EPYC).", "Together these used 20 vCPU-minutes."]}}